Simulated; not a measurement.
{"formula": "Mo2BC", "space_group": "Cmcm", "property": "relaxed structure and ground state", "method": {"name": "revPBE+D3", "program": "dft", "in_general": "The crystal is relaxed with density functional theory in a plane-wave PAW code, using revPBE+D3, with spin. That is revPBE, a GGA functional, with the D3(BJ) correction for dispersion forces. DFT starts from a learned potential's guess (PET-MAD or PET-OMat) where that lies near the starting structure, and from the starting structure too where the guess goes far. A few collinear magnetic orders are tried wherever a moment survives, and the relaxation keeps the starting symmetry unless such an order lowers it. All this is at 0 K, for perfectly ordered crystals, without zero-point energy, spin–orbit coupling or a Hubbard U."}, "structure": {"cell": {"a": 3.067, "b": 17.254, "c": 3.033}, "sites": [["Mo", "4c", 0, 0.072, 0.25], ["Mo", "4c", 0, 0.3154, 0.25], ["B", "4c", 0, 0.4714, 0.25], ["C", "4c", 0, 0.1918, 0.25]], "relaxed_in": "revPBE+D3", "starting_structure": "a calculated one from the Materials Project", "before_relaxation": {"space_group": "Cmcm", "cell": {"a": 3.115, "b": 17.541, "c": 3.077}, "sites": [["Mo", "4c", 0, 0.0719, 0.25], ["Mo", "4c", 0, 0.3145, 0.25], ["B", "4c", 0, 0.4721, 0.25], ["C", "4c", 0, 0.1912, 0.25]]}}, "values": {"volume_Å3_per_atom": 10.03, "density_g_per_cm3": 8.89, "formation_energy_eV_per_atom": -0.342, "band_gap_eV": 0.0, "magnetic_order": "none"}, "notes_on_the_results": {"notes": ["Relaxed Mo₂BC: space group Cmcm, 8 atoms in the primitive cell, 10.03 Å³ per atom, 8.89 g/cm³", "Neighbours: Mo1 has 1 C at 2.07 Å, 6 B (4 at 2.28 and 2 at 2.32 Å) and 10 Mo at 2.90 to 3.07 Å. Mo2 has 5 C (1 at 2.13 and 4 at 2.16 Å), 1 B at 2.69 Å and 12 Mo at 2.90 to 3.12 Å [MoC₅B octahedron, uneven bonds, angles 87 to 93°]. B has 2 B at 1.81 Å (114° apart) and 7 Mo (4 at 2.28, 2 at 2.32 and 1 at 2.69 Å). C has 6 Mo (1 at 2.07, 1 at 2.13 and 4 at 2.16 Å).", "Formation energy: −0.342 eV per atom, from bcc Mo (space group Im-3m), α-rhombohedral B (space group R-3m) and graphite (space group P6_3/mmc).", "Magnetism: no moments. No lower state came from starting with parallel or opposed spins.", "Band gap (revPBE+D3): none, so it is a metal. The density of states at the Fermi level, averaged over about 0.1 eV, is 0.36 per eV per atom."]}, "run_times": {"this_calculation": ["revPBE+D3 single point, 10 runs: from 5 s (8 atoms, 384 k-points, light settings) to 14 s (16 atoms, 192 k-points, spin-polarised, light settings) on 4 vCPUs (AMD EPYC), summing to 81 s.", "revPBE+D3 single point, 3 runs (16 atoms, spin-polarised, light settings): from 4 s (196 k-points) to 8 s (240 k-points) on 16 vCPUs (AMD EPYC), summing to 17 s.", "revPBE+D3 relaxation (8 atoms, 560 k-points, 6 steps): 8 s on 4 vCPUs (AMD EPYC).", "revPBE+D3 relaxation (8 atoms, 1,056 k-points, 4 steps): 4 s on 16 vCPUs (AMD EPYC).", "revPBE+D3 single point with band energies (8 atoms, 640 k-points, bands at 456 k-points): 9 s on 4 vCPUs (AMD EPYC).", "s-dftd3, D3 dispersion energies at several volumes (8 atoms): 1 s on 4 vCPUs (AMD EPYC).", "Together these used 12 vCPU-minutes."]}}